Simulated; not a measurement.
{"conductor": "Ru (hcp)", "boundary": "(11-22)[1-100] symmetric tilt boundary", "disorientation_deg": 65, "guest": "Cl", "series": ["The resistance that guests add to the (11-22)[1-100] symmetric tilt boundary of Ru (hcp)", "The resistance that Cl adds to conductors' grain boundaries"], "method": "Landauer transmission at zero bias between two semi-infinite perfect crystals, from plane-wave PAW DFT in our DFT code, in r²SCAN, PBEsol and LAK (the meta-GGA of Lebeda, Aschebrock and Kümmel), all on one structure. The junction's potential comes from a slab of 86 atoms, with about 15 Å or more of each crystal, k-points that span 38 Å or more, a Gaussian smearing of 0.1 eV and no search for lower electronic states. Each crystal's potential comes from a bulk run of its own. The plane waves fade out smoothly around 450 eV in r²SCAN, 390 eV in PBEsol and 570 eV in LAK. The conductance per area, G, is averaged over the electrons' energies at 300 K, with the atoms at rest, and is summed over 509 inequivalent k-points in r²SCAN, which the program refined. With G₁ and G₂ the perfect crystals' ballistic conductances, the specific resistance is 1/G − (1/G₁ + 1/G₂)/2, a formula that takes the arriving electrons' directions to be randomised. 1 fΩ m² is 10⁻¹⁵ Ω m². Those sizes and methods are of the cell with 4.23 guests per nm². The clean boundary has the same cutoffs, in its own repeat.", "structure_found_by": "The clean boundary is flat, ordered and at 0 K. 2,347 trials on interatomic potentials, ranked by the learned potential PET-MAD, proposed its forms. r²SCAN relaxed the best in a periodic bicrystal, whose boundaries are about 13 Å apart, and this is the lowest that ended soundly, or the simplest that ties with it. It was then set between two perfect crystals at r²SCAN's lattice, which were held at the offset of that bicrystal's grains, and r²SCAN relaxed the 20 Å between them again, in a slab with about 7 Å or more of each. At 1.06 guests per nm², a learned potential proposed the guest's sites, r²SCAN relaxed 5 of them, and the lowest sound one was taken. Each denser cell starts from that site in a smaller repeat, with no new search, so it needn't be the lowest form at its coverage, and whether it would form wasn't calculated. Every cell was relaxed as a bicrystal with guests at one of its two boundaries, whose grains could part and slide, and then between perfect crystals as the clean one was. The guests are an ordered array, and not a random one. The dilute guest had no moment over 0.1 μB, so no cell has spin.", "tests": "On 15 ordered grain boundaries in 11 conductors, 25 Å of each crystal in the slab changed the resistance by at most 0.5%. Relaxing a region about 10 Å thicker around each of those boundaries changed its resistance by at most 2%. As a second code, SIESTA with TBtrans repeated 200 of our smaller ordered boundaries in PBEsol, on the same structures and by the same formula. Of those, 95 had a guest, and 183 were drawn at random. It gave no result on 2 more. Our DFT code's whole resistance differed from SIESTA's by a median 1.3%, and by at most 20%. In seven null tests, in which the guest was the host's own atom in a shaken supercell, the resistance came within 1.5% of the clean boundary's, and our margin for a real change is twice that. Without the refined run, what the guests add in the main method moved by a median 0.2% of the clean boundary's resistance, and by at most 3%, in 51 cells of 19 cases. A null test at copper's coherent twin was then 3.6% off, so without that run the margin is 7% at a boundary that reflects under a tenth.", "lab_check": "We found no usable measurement of what a known amount of an impurity adds to a boundary's resistance. On elemental metals' clean boundaries this method missed its lab check, as in earlier studies, since real polycrystals resisted up to several times as much.", "the_dilute_site": {"about": "In r²SCAN, PBEsol and RPBE, on r²SCAN's structures, scaled to each method's lattice, at a fixed length and at 0 K. A negative energy favours the boundary over the guest's lowest site in the bulk. In 20 tests, twice the area moved such an energy by about 0.04 eV on average (3 to 6% of the mean size), and by 0.2 eV at most. The lab check above isn't of these energies.", "sort": "in place of Ru", "distance_from_the_boundary's_plane_A": 0.94, "segregation_energy_eV": {"r²SCAN": -0.9, "PBEsol": -0.88, "RPBE": -0.81}}, "by_coverage": [{"guests_per_nm2": 1.06, "guests'_spacing_along_their_rows_and_between_those_A": [10.1, 9.3], "doubts": ["Some of these results are doubtful; see the notes after them."], "results": {"r²SCAN": {"specific_resistance_fOhm_m2": 0.486, "conductance_per_fOhm_m2": 0.9245, "perfect_crystal's_ballistic_conductance_per_fOhm_m2": 1.68, "percent_of_channels_reflected": 45.0, "program's_estimate_of_the_k_sum's_error_in_the_conductance_percent": 0.9}, "PBEsol": {"specific_resistance_fOhm_m2": 0.489, "conductance_per_fOhm_m2": 0.92, "perfect_crystal's_ballistic_conductance_per_fOhm_m2": 1.67, "percent_of_channels_reflected": 45.0, "program's_estimate_of_the_k_sum's_error_in_the_conductance_percent": 0.9}, "LAK": {"specific_resistance_fOhm_m2": 0.487, "conductance_per_fOhm_m2": 0.9251, "perfect_crystal's_ballistic_conductance_per_fOhm_m2": 1.68, "percent_of_channels_reflected": 45.1, "program's_estimate_of_the_k_sum's_error_in_the_conductance_percent": 0.9}}, "clean_boundary's_specific_resistance_fOhm_m2": {"r²SCAN": 0.392, "PBEsol": 0.394, "LAK": 0.394}, "added_resistance_fOhm_m2": {"r²SCAN": 0.095, "PBEsol": 0.096, "LAK": 0.094}, "added_as_percent_of_the_clean": {"r²SCAN": 24, "PBEsol": 24, "LAK": 24}, "agreement": "All 3 methods with a value have it raise the resistance, by 24%.", "in_r²SCAN": {"guest's_neighbours_within_1.25_times_its_shortest_bonds_A": {"Ru": [2.29, 2.37, 2.37, 2.49, 2.8, 2.84]}, "widening_over_the_clean_boundary_A": 0.02, "grains'_slide_from_the_start_A": 0.02, "largest_change_in_a_distance_under_3.5_A_from_the_start_A": 0.02, "guest's_Bader_charge_e": -0.5}, "notes_on_the_results": {"doubts": ["In r²SCAN and PBEsol and LAK this cell or the clean one lacks the second, refined self-consistent run, so their difference is less sure."]}}, {"guests_per_nm2": 4.23, "guests'_spacing_along_their_rows_and_between_those_A": [4.7, 5.0], "doubts": ["Some of these results are doubtful; see the notes after them."], "results": {"r²SCAN": {"specific_resistance_fOhm_m2": 0.663, "conductance_per_fOhm_m2": 0.7942, "perfect_crystal's_ballistic_conductance_per_fOhm_m2": 1.68, "percent_of_channels_reflected": 52.6, "program's_estimate_of_the_k_sum's_error_in_the_conductance_percent": 0.8}, "PBEsol": {"specific_resistance_fOhm_m2": 0.666, "conductance_per_fOhm_m2": 0.7902, "perfect_crystal's_ballistic_conductance_per_fOhm_m2": 1.67, "percent_of_channels_reflected": 52.6, "program's_estimate_of_the_k_sum's_error_in_the_conductance_percent": 0.8}, "LAK": {"specific_resistance_fOhm_m2": 0.665, "conductance_per_fOhm_m2": 0.794, "perfect_crystal's_ballistic_conductance_per_fOhm_m2": 1.68, "percent_of_channels_reflected": 52.8, "program's_estimate_of_the_k_sum's_error_in_the_conductance_percent": 0.8}}, "clean_boundary's_specific_resistance_fOhm_m2": {"r²SCAN": 0.392, "PBEsol": 0.394, "LAK": 0.394}, "added_resistance_fOhm_m2": {"r²SCAN": 0.271, "PBEsol": 0.272, "LAK": 0.271}, "added_as_percent_of_the_clean": {"r²SCAN": 69, "PBEsol": 69, "LAK": 69}, "agreement": "All 3 methods with a value have it raise the resistance, by 69%.", "in_r²SCAN": {"guest's_neighbours_within_1.25_times_its_shortest_bonds_A": {"Ru": [2.31, 2.33, 2.34, 2.54, 2.78, 2.85]}, "widening_over_the_clean_boundary_A": 0.08, "grains'_slide_from_the_start_A": 0.13, "largest_change_in_a_distance_under_3.5_A_from_the_start_A": 0.1, "guest's_Bader_charge_e": -0.48}, "notes_on_the_results": {"doubts": ["In r²SCAN and PBEsol and LAK this cell or the clean one lacks the second, refined self-consistent run, so their difference is less sure."]}}], "the_boundary": {"about": "In r²SCAN, for the clean boundary in the periodic bicrystal. A bond joins atoms within 3.24 Å. An atom is disturbed if its neighbours lie, as a root mean square, over a tenth of the shortest bond from their places in either grain.", "lattice_constants_A": [2.704, 2.704, 4.262], "energy_J_m2": 0.768, "excess_volume_A3_per_A2": 0.13, "repeat's_area_A2": 23.6, "the_boundary's_plane_is": "a mirror", "disturbed_atoms_per_nm2": 25.4, "net_bonds_missing_per_nm2": 8.5, "shortest_distances_A": {"bicrystal": {"Ru–Ru": 2.5}, "bulk": {"Ru–Ru": 2.64}}}, "structure_at_4.23_guests_per_nm2": {"guest's_place_among_the_atoms_between_counted_from_0": 15, "repeat_in_the_plane_A": [[4.6836, 0.0, 0.0], [0.0, 5.0477, 0.0]], "lower_crystal": {"fills_the_heights_below_A": 2.918, "vectors_A": [[4.6836, 0.0, 0.0], [0.0, 5.0477, 0.0], [-2.3418, 0.7243, 1.1417]], "atoms_A": [["Ru", -0.782, 3.427, 5.772], ["Ru", 0.779, 1.628, 6.913]]}, "atoms_between_A": [["Ru", 3.121, 4.505, 3.49], ["Ru", 3.899, 1.986, 3.489], ["Ru", 0.781, 0.188, 4.625], ["Ru", 1.561, 2.709, 4.631], ["Ru", 3.121, 0.908, 5.779], ["Ru", 3.899, 3.437, 5.768], ["Ru", 0.78, 1.634, 6.898], ["Ru", 1.556, 4.153, 6.921], ["Ru", 3.906, 4.888, 8.06], ["Ru", 3.118, 2.353, 8.074], ["Ru", 1.584, 0.525, 9.148], ["Ru", 0.791, 3.102, 9.175], ["Ru", 3.865, 1.268, 10.328], ["Ru", 3.149, 3.826, 10.348], ["Ru", 0.764, 4.551, 11.431], ["Cl", 1.201, 1.762, 11.795], ["Ru", 3.202, 0.078, 12.748], ["Ru", 3.99, 2.683, 12.809], ["Ru", 0.901, 4.449, 14.004], ["Ru", 1.729, 1.925, 14.039], ["Ru", 4.018, 1.214, 15.092], ["Ru", 3.232, 3.741, 15.109], ["Ru", 0.901, 3.018, 16.269], ["Ru", 1.692, 0.495, 16.271], ["Ru", 3.251, 2.303, 17.396], ["Ru", 4.023, 4.827, 17.4], ["Ru", 1.687, 4.086, 18.549], ["Ru", 0.905, 1.562, 18.549], ["Ru", 4.028, 3.37, 19.682], ["Ru", 3.247, 0.846, 19.686], ["Ru", 1.686, 2.646, 20.824], ["Ru", 0.905, 0.121, 20.822], ["Ru", 4.027, 1.919, 21.97], ["Ru", 3.248, 4.443, 21.97]], "upper_crystal": {"fills_the_heights_above_A": 22.538, "vectors_A": [[-4.6836, 0.0, 0.0], [0.0, -5.0477, 0.0], [2.3418, -0.7243, 1.1417]], "atoms_A": [["Ru", 5.589, 1.566, 18.542], ["Ru", 4.028, 3.366, 19.684]]}}, "run_times": ["r²SCAN relaxation between two leads, in our DFT code (58 atoms): 11 s on one H200.", "r²SCAN relaxation of a bicrystal and its third vector, in our DFT code, 2 runs (176 atoms): 48 to 188 s each on 32 vCPUs (AMD EPYC).", "r²SCAN relaxation between two leads, in our DFT code, 2 runs (58 to 232 atoms): 265 to 490 s each on 32 vCPUs (AMD EPYC, Intel Xeon).", "r²SCAN transmission in our DFT code (344 atoms): 590 s on one H100.", "PBEsol transmission in our DFT code (344 atoms): 516 s on one H100.", "LAK transmission in our DFT code (344 atoms): 737 s on one H100.", "r²SCAN transmission in our DFT code, 2 runs (86 atoms): 382 to 1,074 s each on 32 vCPUs (AMD EPYC 9755, Intel Xeon).", "PBEsol transmission in our DFT code, 2 runs (86 atoms): 227 to 974 s each on 32 vCPUs (AMD EPYC, Intel Xeon).", "LAK transmission in our DFT code, 2 runs (86 atoms): 782 to 1,271 s each on 32 vCPUs (AMD EPYC 9755).", "r²SCAN relaxation of a bicrystal and its third vector, in our DFT code, 2 runs (44 atoms): 20 to 165 s each on 16 vCPUs (AMD EPYC, Intel Xeon)."]}